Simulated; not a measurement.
{"formula": "KNaV2O6", "space_group": "C2/c", "property": "lattice thermal conductivity", "of": {"temperature_K": 600}, "method": {"name": "the phonons' Boltzmann equation with three-phonon, four-phonon and isotope scattering, and wave-like tunnelling between branches, on forces from r²SCAN", "program": "The DFT code, phono3py 4.13 and FourPhonon 1.3, with our own scripts for the force constants", "known_error": "In our tests near 300 K, some in PBEsol, crystals that were too anharmonic for this method or had imaginary modes came out at 0.3 to 4 times the measured value."}, "notes": ["An element's sites are numbered in the order in which the structure lists them.", "Wavevectors q are in the reciprocal axes of the conventional cell.", "The remaining notes are on the crystal's structure and ground state.", "In a chromate or an alkali metal's vanadate, the gap in r²SCAN can be too wide, as four were by 15 to 23% in our tests."], "caution": "Some of these results are doubtful; see the notes after them.", "values": {"conductivity_W_per_m_K": null}, "structure": {"cell": {"a": 10.572, "b": 10.009, "c": 5.797, "beta": 104.45}, "sites": [["K", "4e", 0, 0.1962, 0.25], ["Na", "4e", 0, 0.5945, 0.25], ["V", "8f", 0.214, 0.0857, 0.7788], ["O", "8f", 0.1254, 0.4137, 0.1497], ["O", "8f", 0.153, 0.0148, 0.0161], ["O", "8f", 0.1562, 0.2367, 0.7154]], "relaxed_in": "r²SCAN", "starting_structure": "a measured one from the Crystallography Open Database"}, "ground_state": {"method": "r²SCAN", "program": "dft", "energy_above_hull_meV_per_atom": 0, "magnetic_order": "none"}, "notes_on_the_results": {"notes": ["The conductivity isn't settled, since at 600 K the calculated widths of its phonons are on average 10.1% of their frequencies, and we trust this perturbation theory only up to 8%. Without four-phonon scattering, whose calculated rates are unsure once they are so high, the mean width would be 5.7%. The fitted force constants give no imaginary phonon.", "The solution itself came to 1.23 W/(m K), as a mean over directions. That and the figures below may be far off, and count as no values. In our tests, crystals that were too anharmonic mostly came out at 0.4 to 0.9 times their measured conductivities, but CuI at 4 times. The force constants were fitted to the forces in 70 randomly displaced supercells, with Born charges found by perturbation theory with r²SCAN.", "By direction, the solution came to 1.03 W/(m K) along a, 0.89 along b and 1.77 along c.", "The heat capacity is 2.54 MJ/(m³ K). In displacements as large as classical thermal motion's, the cubic forces are 23% of the harmonic ones. The strongest bonds set that figure, which says little of a loosely held atom. Over all the modes, most of which carry little heat, the phonons' widths are on average 10.1% of their frequencies, and would be 5.7% without four-phonon scattering. Four-phonon collisions make 39% of the scattering of those that carry the heat.", "Half of the heat is carried by phonons below 98 cm⁻¹, and nine tenths below 796, in a spectrum that reaches 1031 and whose widest gap runs from 390 to 498. Half is carried by free paths of over 1.7 nm, in modes that hold 2.4% of the heat capacity. Half is carried by phonons that are faster than 2.9 km/s, and half by those that live longer than 0.46 ps. These medians follow whichever modes still carry the heat, so more scattering can raise them.", "By frequency, in steps of 100 cm⁻¹ from zero, the shares of the heat are 50, 8, 3, 3, 0, 2, 5, 19 and 7%, with 3% above 900. By branch, counted from the lowest at each wavevector, the first 6 carry 14, 13, 11, 7, 3 and 2%, and the other 54 together 51%.", "These are the 8 modes with the largest shares of the heat on this mesh of 350 wavevectors, each with its number of equivalent wavevectors, its frequency, speed and lifetime, and their joint share: branch 3 at q = (1/5, 0, 0), ×2, 30 cm⁻¹, 4.5 km/s, 7.1 ps, 2.5%; branch 4 at q = (0, 0, 1/7), ×2, 49 cm⁻¹, 5.4 km/s, 2.5 ps, 1.7%; branch 3 at q = (0, 1/5, 0), ×2, 27 cm⁻¹, 4.0 km/s, 5.8 ps, 1.7%; branch 1 at q = (0, 1/5, 1/7), ×4, 26 cm⁻¹, 3.2 km/s, 3.9 ps, 1.4%; branch 2 at q = (1/5, 1/5, 0), ×4, 25 cm⁻¹, 3.2 km/s, 3.7 ps, 1.2%; branch 1 at q = (0, 0, 1/7), ×2, 16 cm⁻¹, 2.3 km/s, 9.6 ps, 1.2%; branch 4 at q = (0, 1/5, 1/7), ×4, 55 cm⁻¹, 4.1 km/s, 1.8 ps, 1.1%; branch 1 at q = (1/5, 1/5, 0), ×4, 20 cm⁻¹, 2.2 km/s, 6.4 ps, 1.0%. The modes nearest Γ also stand for the longer waves that the mesh misses, so their shares, and those of the lowest frequencies, depend on the mesh. The four-phonon rates are sampled at random, so the lifetime and share of a mode that is scattered mostly that way can be far off.", "It would be 54% higher without four-phonon scattering, the same with one isotope of each element, and the same by relaxation times, which treat every collision as resisting the flow. Tunnelling between modes gives 40% of it, or 0.50 W/(m K), which is left out of the shares of the heat above. Our own correction for the longest sound waves, which phono3py's mesh samples poorly, gives 5% of the conductivity. In grains of 100 nm, whose walls scatter every phonon, it is 1.19 W/(m K), or 97% as much. That includes 0.50 W/(m K) of tunnelling, which was calculated again with the walls' scattering added to the modes' widths. Of the heat in those grains, tunnelling aside, half is carried below 110 cm⁻¹ and nine tenths below 802, and the lowest three branches carry 35%. With tunnelling, the conductivity within such a grain is 0.99 W/(m K) along a, 0.87 along b and 1.73 along c. Tunnelling isn't calculated again for the mean values without four-phonon scattering and with one isotope of each element, but is held at 0.50 W/(m K).", "By the fitted force constants, the lowest optical mode at Γ is 48 cm⁻¹, with 37% of its kinetic energy on V, 33% on K and 29% on O (14% on O3); and the lowest mode of the waves that double the cell, at q = (1/2, 1/2, 1/2), is 46 cm⁻¹, with 39% of its kinetic energy on O (21% on O3 and 11% on O1), 32% on K and 21% on V. A mode can be low because its atoms are heavy, so these shares needn't show which atom is held most loosely.", "At 600 K its phonons are strongly damped. Heat then also shifts their frequencies, which is left out, and can change the value by a third or more.", "A separate calculation of its harmonic spectrum, by frozen waves, found no imaginary mode at its own wavevectors."]}, "run_times": {"this_property": ["Drawing of randomly displaced supercells: 3 s on 4 vCPUs (AMD EPYC).", "r²SCAN single point, 70 runs: from 10 s (80 atoms, 4 k-points) to 34 s (100 atoms, 2×2×2 k-mesh) on 16 vCPUs (AMD EPYC), summing to 18 min.", "r²SCAN single point, 4 runs (60 atoms, 4 k-points): 25 to 28 s each on 4 vCPUs (AMD EPYC), summing to 1.7 min.", "r²SCAN DFPT permittivity and Born charges with their ground state (20 atoms, 36 k-points, further k-points of its own for the field's response): 10 s on 16 vCPUs (AMD EPYC).", "phono3py and FourPhonon, phonon Boltzmann transport with three-phonon scattering and randomly sampled four-phonon processes, after a fit of force constants to given forces (20 atoms, 350 three-phonon q-points): 5.6 min on 16 vCPUs (AMD EPYC).", "Together these used 6.4 vCPU-hours."]}}